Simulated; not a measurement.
{"formula": "SrGa4Sn2", "space_group": "C2/c", "property": "Bader charges", "method": {"name": "r²SCAN, with Bader's analysis of the density", "program": "our DFT code", "known_error": "In our tests on over 100 crystals, our DFT code's and VASP's mean charges of an element differed by 0.01 e in the median, and by about 0.3 e at most, in perchlorates, where our DFT code's match a calculation with all the electrons."}, "notes": ["Sites are numbered by element in the order of the structure's list, and are given only where an element's atoms differ by 0.05 e or more.", "A Bader charge is not an oxidation state: in a salt it's usually smaller, and in an alloy it also counts how the atoms share the space.", "Our own script averages the atoms' charges, and gives any maximum of the density on a bond between two like atoms of a non-metal or metalloid to those atoms.", "Electrons between the atoms, as in an electride, count as an atom's unless the density has a maximum there.", "The values leave out spin–orbit coupling.", "The remaining notes are on the crystal's structure and ground state.", "r²SCAN puts grey tin, the reference for Sn, about 0.1 eV per atom too far below white tin, the metal (against the real difference in Mehl et al., arXiv:2010.07168). So a metal's formation energy can be about 0.1 eV too high for each Sn atom, as our fit to measured intermetallics also finds, with a wide scatter. That changes its energy above the hull only where elemental Sn is a competing phase."], "caution": "The crystal's structure or ground state is in some doubt; see the notes after the results.", "values": {"mean_charges_e": {"Sr": 1.33, "Ga": -0.25, "Sn": -0.16}, "charges_of_unlike_sites_e": {"Ga1": -0.42, "Ga2": -0.09}, "mean_basin_volumes_Å3": {"Sr": 19.4, "Ga": 22.2, "Sn": 27.4}}, "structure": {"cell": {"a": 16.099, "b": 6.346, "c": 6.388, "beta": 90.3}, "sites": [["Sr", "4e", 0, 0.2468, 0.25], ["Ga", "8f", 0.082, 0.2643, 0.7553], ["Ga", "8f", 0.1662, 0.4254, 0.0783], ["Sn", "8f", 0.1775, 0.0776, 0.4132]], "relaxed_in": "r²SCAN", "starting_structure": "a calculated one from the Alexandria database"}, "ground_state": {"method": "r²SCAN", "program": "our DFT code", "energy_above_hull_meV_per_atom": 120, "magnetic_order": "none"}, "notes_on_the_results": {"notes": ["The remaining notes are on the crystal's structure and ground state.", "Started from a learned potential's guess instead, DFT relaxes the crystal into another form, with space group C2/c and 24.22 Å³ per atom, which is 18 meV per atom lower, and which the energy above the hull doesn't count."]}, "run_times": {"this_property": ["Our DFT code, r²SCAN single point with Bader charges (14 atoms, 270 k-points): 32 s on 16 vCPUs (Intel Xeon)."]}}